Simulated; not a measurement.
{"formula": "Y5RuPd4", "space_group": "P4/mmm", "property": "optical response and colour of a metal", "method": {"name": "r²SCAN", "program": "dft", "known_error": "In our tests on 21 metals, its reflectance near 633 nm missed the measured one by 4 percentage points in the median, but by 19 to 28 in copper, TiN and AuAl₂, and in an earlier test by 38 in VN."}, "notes": ["The spectrum is that of independent particles, without local fields or spin–orbit coupling. The free electrons' damping isn't calculated, but taken as 0.1 eV. The transitions between bands are smeared by 0.1 eV, and their lifetimes, which would smooth peaks and dips, are left out.", "A reflectance is a flat surface's at normal incidence, and the colour is that of its mirror reflection in daylight. They and ε are means over polarisations. The film is free-standing and has that mean ε, and the sunlight is AM1.5G. The sphere is far smaller than the wavelength, and a value for a range is a mean over photon energy.", "The lowest plasmon is taken as the first energy at which ε₁ rises through zero with an ε₂ under 2, or under 5 if that zero is sharp. The strongest peak of energy loss can lie far higher. Over 8 eV ε₁ often grazes zero, so the plasmon can be many eV wide, and another zero could have counted. Its energy hasn't been tested against measurement."], "structure": {"cell": {"a": 3.463, "c": 17.511}, "sites": [["Y", "1a", 0, 0, 0], ["Y", "2g", 0, 0, 0.2022], ["Y", "2g", 0, 0, 0.4058], ["Ru", "1d", 0.5, 0.5, 0.5], ["Pd", "2h", 0.5, 0.5, 0.1017], ["Pd", "2h", 0.5, 0.5, 0.3013]], "relaxed_in": "r²SCAN", "starting_structure": "a calculated one from the Alexandria database"}, "values": {"unscreened_plasma_energy_of_free_electrons_eV": 5.03, "least_unscreened_plasma_energy_over_polarisations_eV": 4.97, "polarisation_of_plasmon_and_onset": "none, as they are those of the mean ε", "lowest_plasmon_eV": 11.26, "interband_onset_eV": null, "reflectance_percent": {"450 nm": 39, "550 nm": 49, "633 nm": 58, "650 nm": 60}, "permittivity_at_633_nm": {"ε1": -5.8, "ε2": 11}, "interband_ε2": {"0.5 eV": 51, "0.75 eV": 26, "1 eV": 26, "1.25 eV": 24, "1.5 eV": 17, "2 eV": 9.9, "3 eV": 6.3, "5 eV": 8.9}, "plasmonic_quality_−ε1/ε2_at_633_nm": 0.55, "colour_CIELAB": {"L*": 76, "a*": 2, "b*": 12, "C*": 12}, "sunlight_absorbed_by_an_opaque_piece_percent": 39, "daylight_through_a_10_nm_film_percent": 41, "width_of_hyperbolic_range_eV": 0.0, "absorption_of_a_small_sphere_in_water_um2_per_um3": {"400 to 700 nm": 29, "700 to 1350 nm": 6.0}, "mean_interband_ε2_from_800_to_2500_nm": 26}, "ground_state": {"method": "r²SCAN", "program": "dft", "energy_above_hull_meV_per_atom": 19, "magnetic_order": "none"}, "notes_on_the_results": {"notes": ["The free electrons' plasma energy is 5.03 eV (5.1 across c and 5.0 along c). The mean ε₁ first rises through zero at 2.96 eV, but with an ε₂ of 6.6 that is too damped to count as a plasmon. The lowest zero that is sharp, or has little loss, is the plasmon at 11.26 eV.", "Up to 8 eV, the mean ε₂ of the transitions between bands has a local peak of 9.4 at 5.5 eV. It is already over 1 at 0.3 eV, the lowest energy that is looked at, so no onset is given. A clear window, in which it stays under 1 just above the plasmon, is looked for only where the plasmon lies under 5 eV.", "At 633 nm, depending on the polarisation, it reflects 57% across c and 61% along c, a contrast of 4 points.", "Between 0.5 and 5 eV, a small sphere of it in water absorbs with its most prominent peak at 3.04 eV, where its cross-section for each volume is 37 μm² per μm³ and ε is −0.37 + 6.6i for the polarisation that absorbs most. By 5 eV that cross-section has risen further, to 49. The sphere's plasmon needs ε₁ near −3.5 and a small ε₂.", "From 2.72 eV to 3.09 eV, ε₁ is negative for one polarisation and positive for another, and that is the widest of several such stretches. But to count as hyperbolic it has to be larger in size than ε₂ in both, and no such range is 0.05 eV wide. Within that stretch it comes nearest at 2.85 eV, where ε is −1.1 + 7.6i across c and 0.87 + 5.7i along c."]}, "run_times": {"this_property": ["r²SCAN single point with independent-particle optics (10 atoms, 324 k-points, 162-point k-mesh for the optics, 185 bands, k·p interpolation between the k-points): 2.5 min on 4 vCPUs (AMD EPYC)."]}}